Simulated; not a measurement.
{"formula": "SrNdIO6", "space_group": "P-31c", "property": "band gap", "method": {"name": "HSE06, without phonons or spin–orbit coupling, but for the values that name the coupling", "program": "our DFT code", "known_error": "In our tests on crystals other than halides to which it gave 4 to 6 eV, HSE06 missed 14 measured band gaps by 0.4 eV on average, nearly always too narrow, and 28 edges of absorption by as much, either way."}, "notes": ["Real 4f levels can lie within the gap, and absorb light below it.", "The remaining notes are on the crystal's structure and ground state.", "Nd is calculated as trivalent, with its 4f electrons held in the core, so their moment and levels are left out. Its PAW file is pslibrary's, regenerated with an added f projector that was set by agreement with VASP.", "The ground state's values with spin–orbit coupling are our DFT code's without it, plus the changes that VASP finds in r²SCAN, since our DFT code can't add it with our PAW files that hold 4f electrons in the core."], "caution": "Some of these results are doubtful; see the notes after them.", "values": {"band_gap_eV": 4.5, "gap_type": "direct", "valence_top_at": "Γ", "conduction_bottom_at": "Γ", "least_direct_gap_eV": 4.5, "band_gap_with_spin_orbit_eV": 4.5, "least_direct_gap_with_spin_orbit_eV": 4.5}, "structure": {"cell": {"a": 5.799, "c": 9.709}, "sites": [["Sr", "2b", 0, 0, 0], ["Nd", "2c", "1/3", "2/3", 0.25], ["I", "2d", "2/3", "1/3", 0.25], ["O", "12i", 0.0628, 0.4008, 0.6402]], "relaxed_in": "r²SCAN", "starting_structure": "a calculated one from the Alexandria database"}, "ground_state": {"method": "r²SCAN", "program": "our DFT code", "energy_above_hull_meV_per_atom": 64, "band_gap_eV": 3.35, "band_gap_with_spin_orbit_eV": 3.34, "magnetic_order_without_4f_moments": "none"}, "notes_on_the_results": {"notes": ["Spin–orbit coupling doesn't change the gap in VASP's r²SCAN on this structure, and so is taken not to change HSE06's. That is only an estimate. The least direct gap with it is estimated in the same way. The coupling can't be added in our DFT code, since our PAW files with 4f electrons in the core are only scalar-relativistic."]}, "run_times": {"this_property": ["Our DFT code, HSE06 single point with band energies (18 atoms, 32 k-points, bands at 2 k-points): 68 s on 16 vCPUs (Intel Xeon)."]}}